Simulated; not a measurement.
{"formula": "Ba3Mg4Sn4", "space_group": "Immm", "property": "orbital make-up of the electronic states", "method": {"name": "r²SCAN, with Löwdin's projections of the states", "program": "our DFT code", "known_error": "In our tests on 61 crystals, our DFT code and VASP agreed within 0.05 eV on a centre and 1 point on a share nine times in ten, but another choice of orbitals often changes a share by 10 to 60% of itself, and typically moves a centre by 0.1 eV, or by 0.3 for an early metal's d and 0.7 for a metal's p."}, "notes": ["Our DFT code projects the states on free atoms' orbitals, made orthogonal by Löwdin's method, and our own script averages over energy, so counts and shares are approximate.", "A shell's centre is the mean energy of the middle 80% of its filled states, over all its element's atoms, and its marks are the means around their 10% and 90% points. Its count includes its share of the bonds, so a formally empty shell has one too.", "Energies are from the Fermi level, and states are counted down to −17 eV. A shell may have gaps between its marks, so its centre is a mean and needn't be a level. Weight in a distant band can pull a mark far out, and the centre too.", "Densities of states are of both spins, and are converged to about 5%, except beside narrow peaks and in dips. Those at the Fermi level are averaged over about 0.1 eV, so beside a steep edge they take in its tail.", "The rest of the states lies in shells that aren't named, such as most elements' outer s, or in no orbital, as between the atoms. Most metals' empty p shells aren't projected on, so their neighbours' counts and shares take in part of that weight.", "The empty d shell of Ba is projected on for the shares, and not for the counts.", "The d shell of Ba is wide enough to take in part of the neighbours' states, so its weight at the Fermi level can be too high.", "These states are calculated without spin–orbit coupling, which would split Ba 5p and Sn 5p."], "values": {"filled_shells": {"Ba 5p": {"electrons_per_atom": 6.0, "centre_eV": -13.96, "lower_mark_eV": -14.2, "upper_mark_eV": -13.7}, "Sn 5s": {"electrons_per_atom": 1.7, "centre_eV": -7.35, "lower_mark_eV": -8.2, "upper_mark_eV": -4.9}, "Sn 5p": {"electrons_per_atom": 4.2, "centre_eV": -1.94, "lower_mark_eV": -4.2, "upper_mark_eV": -0.8}}, "states_at_the_fermi_level_per_eV_per_atom": 0.11, "mean_states_per_eV_per_atom_in_ranges_from_the_fermi_level": {"−1.5 to 0 eV": 0.49, "−0.3 to 0 eV": 0.092, "0 to 0.3 eV": 0.13, "0 to 1.5 eV": 0.47}, "shares_at_the_fermi_level_percent": {"Ba 5d": 41, "Sn 5p": 39, "Sn 5s": 3, "the rest": 17}, "states_at_the_fermi_level_per_eV_per_atom_of_its_element": {"Ba 5d": 0.17, "Sn 5s": 0.01, "Sn 5p": 0.12}}, "structure": {"cell": {"a": 5.135, "b": 7.91, "c": 16.654}, "sites": [["Ba", "2a", 0, 0, 0], ["Ba", "4j", 0.5, 0, 0.3777], ["Mg", "8l", 0, 0.3026, 0.3298], ["Sn", "4h", 0, 0.1858, 0.5], ["Sn", "4i", 0, 0, 0.2183]], "relaxed_in": "r²SCAN", "starting_structure": "a calculated one from the Alexandria database"}, "ground_state": {"method": "r²SCAN", "program": "our DFT code", "energy_above_hull_meV_per_atom": 24, "magnetic_order": "none"}, "notes_on_the_results": {"notes": ["Within 1.5 eV of the Fermi level the density of states, per eV and atom and averaged over about 0.1 eV, is highest (0.93) at −1.40 eV. It stays above half of that from −2.08 to −0.83 eV, which reaches beyond those 1.5 eV. Within 1.5 eV of the Fermi level it is lowest (0.083) at −0.10 eV."]}, "run_times": {"this_property": ["Our DFT code, r²SCAN single point with density of states, 2 runs (11 atoms, 7×7×7 k-mesh, 14×14×14 k-mesh for the density of states): 68 to 72 s each on 16 vCPUs (AMD EPYC).", "Of these, the runs added for the analysis of the shells (methods run: r²SCAN) used 19 vCPU-minutes.", "Of these, the runs added for the analysis of the Fermi level (methods run: r²SCAN) used 18 vCPU-minutes.", "A calculation may also rest on runs that weren't added for it."]}}